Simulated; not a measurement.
{"formula": "CuAu4Zn2Sn", "space_group": "R-3m", "property": "optical response and colour of a metal", "method": {"name": "r²SCAN", "program": "dft", "known_error": "In our tests on 21 metals, its reflectance near 633 nm missed the measured one by 4 percentage points in the median, but by 19 to 28 in copper, TiN and AuAl₂, and in an earlier test by 38 in VN."}, "notes": ["The spectrum is that of independent particles, without local fields or spin–orbit coupling. The free electrons' damping isn't calculated, but taken as 0.1 eV. The transitions between bands are smeared by 0.1 eV, and their lifetimes, which would smooth peaks and dips, are left out.", "A reflectance is a flat surface's at normal incidence, and the colour is that of its mirror reflection in daylight. They and ε are means over polarisations. The film is free-standing and has that mean ε, and the sunlight is AM1.5G. The sphere is far smaller than the wavelength, and a value for a range is a mean over photon energy.", "r²SCAN puts the filled d bands of Au too high, so any transitions from them begin too low, in a true metal by some tenths of an eV.", "The lowest plasmon is taken as the first energy at which ε₁ rises through zero with an ε₂ under 2, or under 5 if that zero is sharp. The strongest peak of energy loss can lie far higher. Over 8 eV ε₁ often grazes zero, so the plasmon can be many eV wide, and another zero could have counted. Its energy hasn't been tested against measurement."], "values": {"unscreened_plasma_energy_of_free_electrons_eV": 7.64, "least_unscreened_plasma_energy_over_polarisations_eV": 7.52, "polarisation_of_plasmon_and_onset": "none, as they are those of the mean ε", "lowest_plasmon_eV": 11.23, "interband_onset_eV": null, "reflectance_percent": {"450 nm": 72, "550 nm": 77, "633 nm": 83, "650 nm": 84}, "permittivity_at_633_nm": {"ε1": -22, "ε2": 11}, "interband_ε2": {"0.5 eV": 112, "0.75 eV": 87, "1 eV": 45, "1.25 eV": 30, "1.5 eV": 18, "2 eV": 9.6, "3 eV": 6.5, "5 eV": 4.8}, "plasmonic_quality_−ε1/ε2_at_633_nm": 2.0, "colour_CIELAB": {"L*": 91, "a*": 3, "b*": 5, "C*": 6}, "sunlight_absorbed_by_an_opaque_piece_percent": 17, "daylight_through_a_10_nm_film_percent": 30, "width_of_hyperbolic_range_eV": 0.0, "absorption_of_a_small_sphere_in_water_um2_per_um3": {"400 to 700 nm": 15, "700 to 1350 nm": 1.5}, "mean_interband_ε2_from_800_to_2500_nm": 55}, "structure": {"cell": {"a": 4.373, "c": 25.041}, "sites": [["Cu", "3a", 0, 0, 0], ["Au", "6c", 0, 0, 0.109], ["Au", "6c", 0, 0, 0.3722], ["Zn", "6c", 0, 0, 0.2648], ["Sn", "3b", 0, 0, 0.5]], "relaxed_in": "r²SCAN", "starting_structure": "a calculated one from the Alexandria database"}, "ground_state": {"method": "r²SCAN", "program": "dft", "energy_above_hull_meV_per_atom": 75, "magnetic_order": "none"}, "notes_on_the_results": {"notes": ["The free electrons' plasma energy is 7.64 eV (7.5 across c and 7.9 along c). With the transitions between bands, the lowest plasmon lies at 11.23 eV, where the mean ε₁ rises through zero and ε₂, with the free electrons' part, is 1.7.", "The mean ε₂ of the transitions between bands is already over 1 at 0.3 eV, the lowest energy that is looked at, so no onset is given. A clear window, in which it stays under 1 just above the plasmon, is looked for only where the plasmon lies under 5 eV.", "At 633 nm, depending on the polarisation, it reflects 81% across c and 89% along c, a contrast of 8 points.", "The absorption of a small sphere of it in water has no strong, clear peak between 0.5 and 5 eV, but rises to 101 μm² per μm³ by 5 eV. The sphere's plasmon needs ε₁ near −3.5 and a small ε₂.", "From 7.76 eV to 7.91 eV, ε₁ is negative for one polarisation and positive for another. But to count as hyperbolic it has to be larger in size than ε₂ in both, and no such range is 0.05 eV wide. Within that stretch it comes nearest at 7.84 eV, where ε is −0.20 + 2.9i across c and 0.01 + 2.6i along c."]}, "run_times": {"this_property": ["r²SCAN single point with independent-particle optics (8 atoms, 500 k-points, 110 bands, k·p interpolation between the k-points): 1.9 min on 4 vCPUs (AMD EPYC)."]}}